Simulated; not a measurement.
{"formula": "NaAc2OsO6", "space_group": "P2_1/c", "property": "orbital make-up of the electronic states", "method": {"name": "r²SCAN, with Löwdin's projections of the states", "program": "our DFT code", "known_error": "In our tests on 61 crystals, our DFT code and VASP agreed within 0.05 eV on a centre and 1 point on a share nine times in ten, but another choice of orbitals often changes a share by 10 to 60% of itself, and typically moves a centre by 0.1 eV, or by 0.3 for an early metal's d and 0.7 for a metal's p."}, "notes": ["Our DFT code projects the states on free atoms' orbitals, made orthogonal by Löwdin's method, and our own script averages over energy, so counts and shares are approximate.", "A shell's centre is the mean energy of the middle 80% of its filled states, over all its element's atoms, and its marks are the means around their 10% and 90% points. Its count includes its share of the bonds, so a formally empty shell has one too.", "What a shell has below the lowest energy that is counted, as in the 2s bands of N, O and F, is left out, so its count can be short.", "Energies are from the valence-band top, and states are counted down to −12 eV. A shell may have gaps between its marks, so its centre is a mean and needn't be a level. Weight in a distant band can pull a mark far out, and the centre too.", "The shares of the highest filled and the lowest empty state are means over any states that are degenerate with them. Those within 0.3 eV can differ, since a flatter band nearby can outweigh that state.", "The rest of the states lies in shells that aren't named, such as most elements' outer s, or in no orbital, as between the atoms. Most metals' empty p shells aren't projected on, so their neighbours' counts and shares take in part of that weight.", "The d shell of Ac is wide enough to take in part of the neighbours' states, so its weight in the filled states can be too high.", "The f shell of Ac is empty in the free atom, so its count is mixed in from other states, and its weight in the filled states depends much on the projection.", "r²SCAN puts the empty f levels of Ac too low, so their share of the lowest empty states can be too high.", "These states are calculated without spin–orbit coupling, which would split Os 5d.", "The remaining notes are on the crystal's structure and ground state.", "With spin–orbit coupling a gap in r²SCAN is usually too narrow, so it needn't be nearer the real one than the gap without.", "The magnetic orders were compared without spin–orbit coupling, which is strong on Os, and can change which is lowest.", "r²SCAN can choose the wrong magnetic order, or give one to a crystal that really has none."], "caution": "The crystal's structure or ground state is in some doubt; see the notes after the results.", "values": {"filled_shells": {"Ac 6d": {"electrons_per_atom": 1.0, "centre_eV": -3.82, "lower_mark_eV": -5.9, "upper_mark_eV": -1.7}, "Ac 5f": {"electrons_per_atom": 0.4, "centre_eV": -3.34, "lower_mark_eV": -5.7, "upper_mark_eV": -1.6}, "Os 5d": {"electrons_per_atom": 5.2, "centre_eV": -4.3, "lower_mark_eV": -6.2, "upper_mark_eV": -0.2}, "O 2p": {"electrons_per_atom": 4.8, "centre_eV": -3.33, "lower_mark_eV": -5.8, "upper_mark_eV": -1.7}}, "shares_within_0.3_eV_of_the_valence_band_top_percent": {"Os 5d": 47, "O 2p": 45, "Ac 6d": 4, "Ac 5f": 1, "the rest": 3}, "shares_within_0.3_eV_of_the_conduction_band_bottom_percent": {"Os 5d": 63, "O 2p": 27, "Ac 6d": 5, "Ac 5f": 2, "the rest": 3}, "shares_of_the_highest_filled_state_percent": {"O 2p": 50, "Os 5d": 45, "Ac 5f": 2, "Ac 6d": 2, "the rest": 2}, "shares_of_the_lowest_empty_state_percent": {"Os 5d": 63, "O 2p": 24, "Ac 6d": 6, "Ac 5f": 3, "the rest": 3}}, "structure": {"cell": {"a": 5.771, "b": 5.951, "c": 10.022, "beta": 125.08}, "sites": [["Na", "2a", 0, 0, 0], ["Ac", "4e", 0.2387, 0.0514, 0.749], ["Os", "2d", 0.5, 0, 0.5], ["O", "4e", 0.1818, 0.1857, 0.4585], ["O", "4e", 0.2692, 0.7266, 0.4512], ["O", "4e", 0.3538, 0.0276, 0.2685]], "relaxed_in": "r²SCAN", "starting_structure": "a calculated one from the Alexandria database"}, "ground_state": {"method": "r²SCAN", "program": "our DFT code", "energy_above_hull_meV_per_atom": 0, "magnetic_order": "antiferromagnetic"}, "notes_on_the_results": {"notes": ["The remaining notes are on the crystal's structure and ground state.", "The ground state's band edges weren't searched for again with spin–orbit coupling, so its gap with that may be too wide.", "Without a U, the gap in r²SCAN of a compound with moments on an open d shell can be several times too narrow."]}, "run_times": {"this_property": ["Our DFT code, r²SCAN single point with density of states (40 atoms, 3×3×3 k-mesh, 7×7×7 k-mesh for the density of states, spin-polarised): 19 min on 16 vCPUs (Intel Xeon)."]}}